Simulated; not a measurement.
{"formula": "AlVO4", "space_group": "P-1", "property": "electronic permittivity and Born charges", "method": {"name": "HSE06 perturbation theory, with the ions held, on the structure from r²SCAN", "program": "dft", "known_error": "In our tests of HSE06 on 19 crystals without moments, the electronic permittivity was typically 2% from the measured one, and at worst 35% too low."}, "notes": ["The indices and the reflectance, at normal incidence, hold well below the gap and above the vibrations, and the polarisability is by Clausius and Mossotti's relation. A single permittivity is a mean over directions, and the single index and the reflectance follow from the mean electronic permittivity. The principal indices are listed lowest first, and the birefringence is their spread.", "Tensors have x along a and y in the plane of a and b, and a Born tensor is that of the atom at its site's listed position, with a row for each direction of the field. An element's sites are numbered in the structure's order.", "The structure's stability wasn't tested in HSE06.", "The remaining notes are on the crystal's structure and ground state.", "In our tests on thirteen oxides of pentavalent V, the gap in r²SCAN was from 13% narrower than the measured one to 30% wider, and more often wider."], "structure": {"cell": {"a": 6.523, "b": 7.744, "c": 9.119, "alpha": 96.2, "beta": 107.21, "gamma": 101.43}, "sites": [["Al", "2i", 0.0372, 0.1926, 0.4924], ["Al", "2i", 0.251, 0.8004, 0.0918], ["Al", "2i", 0.4609, 0.383, 0.7102], ["V", "2i", 0.0029, 0.4963, 0.7553], ["V", "2i", 0.196, 0.1003, 0.8439], ["V", "2i", 0.4832, 0.1997, 0.3751], ["O", "2i", 0.0425, 0.2006, 0.9255], ["O", "2i", 0.0493, 0.0233, 0.6427], ["O", "2i", 0.0493, 0.349, 0.3521], ["O", "2i", 0.1553, 0.3685, 0.6741], ["O", "2i", 0.1594, 0.5977, 0.9319], ["O", "2i", 0.2486, 0.6354, 0.2365], ["O", "2i", 0.2528, 0.7971, 0.5326], ["O", "2i", 0.2578, 0.9351, 0.9343], ["O", "2i", 0.3546, 0.2267, 0.5239], ["O", "2i", 0.3583, 0.0093, 0.2461], ["O", "2i", 0.4563, 0.2428, 0.8612], ["O", "2i", 0.4778, 0.3818, 0.2851]], "relaxed_in": "r²SCAN", "starting_structure": "a calculated one from the Materials Project"}, "values": {"electronic_permittivity": 3.45, "refractive_index": 1.86, "principal_refractive_indices": [1.846, 1.859, 1.865], "birefringence": 0.019, "reflectance_below_the_gap": 0.09, "electronic_polarisability_Å3_per_formula_unit": 7.59, "electronic_permittivity_tensor": [[3.48, 0, 0], [0, 3.45, 0], [0, 0, 3.41]], "born_charges_e": [{"site": "Al1", "mean": 3.86, "tensor": [[4.0, -0.32, 0.02], [0.11, 3.68, -0.09], [0, -0.31, 3.89]]}, {"site": "Al2", "mean": 4.25, "tensor": [[4.04, 0.23, 0.29], [0.03, 4.3, -0.11], [-0.42, 0.54, 4.4]]}, {"site": "Al3", "mean": 3.49, "tensor": [[3.99, 0.04, -0.28], [0.1, 3.67, -0.36], [-0.01, -0.18, 2.82]]}, {"site": "V1", "mean": 3.89, "tensor": [[3.74, -0.04, -0.03], [0.14, 4.02, 0.14], [-0.09, 0.12, 3.9]]}, {"site": "V2", "mean": 3.9, "tensor": [[4.12, -0.19, -0.04], [-0.09, 3.73, -0.3], [0.11, -0.47, 3.86]]}, {"site": "V3", "mean": 3.65, "tensor": [[3.75, 0.07, 0.07], [-0.21, 3.8, 0.23], [0.15, 0.23, 3.41]]}, {"site": "O1", "mean": -1.79, "tensor": [[-2.87, 0.73, 0.61], [0.6, -1.27, -0.15], [0.85, -0.23, -1.22]]}, {"site": "O2", "mean": -2.15, "tensor": [[-1.14, 0.19, -0.26], [-0.12, -1.77, -0.31], [-0.29, -0.14, -3.55]]}, {"site": "O3", "mean": -1.64, "tensor": [[-1.0, 0.15, -0.06], [0.23, -2.39, 1.12], [-0.15, 1.16, -1.54]]}, {"site": "O4", "mean": -2.16, "tensor": [[-2.82, 0.9, 0.56], [0.78, -1.93, -0.31], [0.8, -0.43, -1.72]]}, {"site": "O5", "mean": -1.78, "tensor": [[-0.86, -0.01, -0.28], [-0.18, -1.42, -0.99], [-0.29, -1.02, -3.06]]}, {"site": "O6", "mean": -2.22, "tensor": [[-3.06, -0.94, -0.08], [-1.11, -2.28, 0.44], [-0.12, 0.16, -1.33]]}, {"site": "O7", "mean": -1.77, "tensor": [[-3.08, 0.14, -0.96], [0.05, -0.87, 0.05], [-0.94, 0.04, -1.35]]}, {"site": "O8", "mean": -1.7, "tensor": [[-0.9, 0.32, -0.25], [0.37, -2.42, 1.02], [-0.2, 1.2, -1.76]]}, {"site": "O9", "mean": -2.1, "tensor": [[-2.72, 0.1, 1.13], [0.21, -1.21, -0.2], [0.92, -0.21, -2.36]]}, {"site": "O10", "mean": -1.83, "tensor": [[-0.97, -0.39, -0.34], [-0.15, -2.41, -1.38], [-0.11, -1.36, -2.1]]}, {"site": "O11", "mean": -2.19, "tensor": [[-3.14, -1.08, -0.1], [-0.87, -2.1, 0.45], [-0.19, 0.18, -1.32]]}, {"site": "O12", "mean": -1.73, "tensor": [[-1.08, 0.1, 0.01], [0.12, -3.12, 0.77], [-0.03, 0.73, -0.99]]}]}, "ground_state": {"method": "r²SCAN", "program": "dft", "energy_above_hull_meV_per_atom": 0, "magnetic_order": "none"}, "run_times": {"this_property": ["HSE06 single point (36 atoms, 8 k-points): 94 s on 16 vCPUs (AMD EPYC).", "HSE06 DFPT permittivity and Born charges with their ground state (36 atoms, 8 k-points): 6.3 min on 16 vCPUs (AMD EPYC).", "Together these used 2.1 vCPU-hours."]}}